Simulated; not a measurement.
{"formula": "ZnRh3O6", "space_group": "Cmmm", "property": "a calculation that gave no result", "of": {"calculation": "the spins' linear response", "settings": {"transition": "Curie", "functional": "r2SCAN"}}, "method": {"name": "the spins' linear response, for the crystal as relaxed in r²SCAN", "program": "dft"}, "notes": ["The remaining notes are on the crystal's structure and ground state.", "Without a U, r²SCAN can turn an insulating oxide or halide with moments into a metal.", "r²SCAN can give a metal moments that are too large, or that the real one lacks, and can choose the wrong order."], "caution": "The crystal's structure or ground state is in some doubt; see the notes after the results.", "structure": {"cell": {"a": 7.162, "b": 9.987, "c": 3.055}, "sites": [["Zn", "2a", 0, 0, 0], ["Rh", "2b", 0.5, 0, 0], ["Rh", "4f", 0.25, 0.25, 0.5], ["O", "4j", 0, 0.1445, 0.5], ["O", "8p", 0.1862, 0.3647, 0]], "relaxed_in": "r²SCAN", "starting_structure": "a calculated one from the Alexandria database"}, "ground_state": {"method": "r²SCAN", "program": "dft", "energy_above_hull_meV_per_atom": 100, "magnetic_order": "ferromagnetic", "kind_of_order_is_decided_in_this_method": false}, "notes_on_the_results": {"notes": ["The calculation in r²SCAN gave no ordering temperature. The response couldn't be completed, as happens where a moment dies on the finer mesh or the state is unstable, so there are no values.", "The remaining notes are on the crystal's structure and ground state.", "The magnetic order is undecided, since the lowest states are too close to rank with confidence."]}, "run_times": {"this_calculation": ["r²SCAN single point (10 atoms, 144 k-points, spin-polarised, light settings): 14 s on 4 vCPUs (Intel Xeon).", "r²SCAN single point with exchange couplings, stopped by an error (10 atoms, 1,024 k-points, spin-polarised): 3.4 min on 16 vCPUs (AMD EPYC).", "Together these used 55 vCPU-minutes."]}}